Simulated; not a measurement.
{"formula": "Sn3AsTeS", "space_group": "P2_1/m", "property": "relaxed structure and formation energy", "method": {"name": "r²SCAN+rVV10", "program": "dft"}, "notes": ["The values with spin–orbit coupling rest on a further run, with no atom moved. All the others leave it out.", "The hull is built from a list of measured and predicted phases of these elements, in the same method. Most of those were relaxed by a learned potential and then loosely by DFT, which in a few left the potential's cell as it was.", "The states at the Fermi level are averaged over about 0.1 eV.", "A label such as Sn1 counts that element's sites, in the structure's order.", "Our list of phases has no other structure of this formula, so none was compared."], "values": {"formation_energy_eV_per_atom": -0.188, "energy_above_hull_meV_per_atom": 112, "cohesive_energy_eV_per_atom": 3.36, "band_gap_eV": 0.0, "states_at_fermi_level_per_eV_per_atom": 0.31, "unenhanced_sommerfeld_coefficient_mJ_per_K2_per_mol_of_atoms": 0.73, "density_g_per_cm3": 5.34, "volume_Å3_per_atom": 30.6, "magnetic_order": "none", "formation_energy_with_spin_orbit_eV_per_atom": -0.179, "band_gap_with_spin_orbit_eV": 0.0, "states_at_fermi_level_with_spin_orbit_per_eV_per_atom": 0.31, "dimensions_of_bonding": 3, "is_polar": false, "nearest_neighbours_Å": {"Sn–S": 2.6, "Sn–As": 2.72, "Sn–Te": 3.12}, "neighbours": {"Sn1": "3 As (1 at 2.72 and 2 at 2.87 Å) and 2 Te at 3.18 Å [SnAs₃Te₂ square pyramid]", "Sn2": "3 S (1 at 2.60 and 2 at 2.72 Å) and 2 Te at 3.44 Å", "Sn3": "1 S at 2.73 Å, 2 As at 2.84 Å and 3 Te (2 at 3.12 and 1 at 3.21 Å) [SnSAs₂Te₃ octahedron, angles 83 to 94°]", "As": "5 Sn (1 at 2.72, 2 at 2.84 and 2 at 2.87 Å)", "Te": "7 Sn at 3.12 to 3.44 Å", "S": "4 Sn (1 at 2.60, 2 at 2.72 and 1 at 2.73 Å)"}, "shortest_distances_of_other_pairs_Å": {"Sn–Sn": 3.73}, "lowest_mixture_of_other_formulas": [{"formula": "SnS", "space_group": "Pnma", "share_of_atoms": 0.333, "formation_energy_eV_per_atom": -0.522, "structure_is_from": "the Materials Project"}, {"formula": "SnTe", "space_group": "Fm-3m", "share_of_atoms": 0.333, "formation_energy_eV_per_atom": -0.283, "structure_is_from": "the Materials Project"}, {"formula": "SnAs", "space_group": "I4mm", "share_of_atoms": 0.333, "formation_energy_eV_per_atom": -0.094, "structure_is_by_analogy": true}], "energy_above_that_mixture_meV_per_atom": 112}, "structure": {"cell": {"a": 8.615, "b": 4.125, "c": 10.344, "beta": 87.07}, "sites": [["Sn", "2e", 0.1, 0.25, 0.1212], ["Sn", "2e", 0.3203, 0.25, 0.4371], ["Sn", "2e", 0.642, 0.25, 0.1374], ["As", "2e", 0.1318, 0.25, 0.858], ["Te", "2e", 0.6282, 0.25, 0.828], ["S", "2e", 0.6208, 0.25, 0.4017]], "relaxed_in": "r²SCAN+rVV10", "before_relaxation": {"source": "a calculated one from the Alexandria database", "space_group": "P2_1/m", "cell": {"a": 8.65, "b": 4.224, "c": 10.497, "beta": 90.07}, "sites": [["Sn", "2e", 0.1102, 0.25, 0.1114], ["Sn", "2e", 0.3356, 0.25, 0.4196], ["Sn", "2e", 0.6547, 0.25, 0.1439], ["As", "2e", 0.1116, 0.25, 0.8491], ["Te", "2e", 0.6115, 0.25, 0.8395], ["S", "2e", 0.6372, 0.25, 0.4128]]}}, "notes_on_the_results": {"notes": ["DFT reaches this structure both by itself and after a learned potential has taken the relaxation's first steps. No distortion of lower symmetry was looked for, except any that an order of spins or orbitals brings, so the crystal may be unstable against one.", "Through its 3 As and 2 Te, Sn1 shares edges with 9 Sn, and corners with 6 Sn (Sn–Te/As–Sn 117 to 175°). Through its 2 Te and 3 S, Sn2 shares a face with 1 Sn, edges with 5 Sn, and corners with 8 Sn (Sn–S/Te–Sn 117 to 142°). Through its 2 As, 3 Te and 1 S, Sn3 shares a face with 1 Sn, edges with 8 Sn, and corners with 10 Sn (Sn–S/As/Te–Sn 124 to 175°).", "The formation energy is relative to grey Sn, grey As, trigonal Te and orthorhombic S₈.", "No lower state came from starting with parallel or opposed spins."], "on_the_method": {"known_error": "On compounds with a large volume per atom in our tests, it missed measured formation enthalpies by 0.06 eV per atom and volumes by 1.7% on average. Its competing phases and elements may have used any of our builds. Put on one zero, their energies agreed within 0.13 meV per atom in nine of ten, but about one magnetic run in fifty ended in another state."}}, "run_times": {"relaxation_and_ground_state": ["The learned potential PET-MAD, first guess at the structure, which DFT may not use (12 atoms): 12 s on 4 vCPUs (Intel Xeon).", "r²SCAN+rVV10 single point, 2 runs (12 atoms, 30 k-points, spin-polarised): 20 to 21 s each on 4 vCPUs (AMD EPYC).", "r²SCAN+rVV10 single point, 11 runs: from 6 s (12 atoms, 96 k-points, light settings) to 25 s (24 atoms, 48 k-points, spin-polarised, light settings) on 16 vCPUs (AMD EPYC), summing to 2.5 min.", "r²SCAN+rVV10 relaxation, 3 runs (12 atoms, 8 steps): from 15 s (40 k-points) to 35 s (240 k-points) on 16 vCPUs (AMD EPYC), summing to 74 s.", "r²SCAN+rVV10 single point with band energies (12 atoms, 120 k-points, bands at 198 k-points): 17 s on 16 vCPUs (AMD EPYC).", "r²SCAN+rVV10 single point with density of states (12 atoms, 72 k-points, 576-point k-mesh for the density of states): 14 s on 16 vCPUs (AMD EPYC).", "r²SCAN+rVV10+SOC single point with density of states (12 atoms, 72 k-points, 576-point k-mesh for the density of states): 45 s on 16 vCPUs (AMD EPYC).", "Together these used 83 vCPU-minutes."]}}